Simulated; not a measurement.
{"formula": "PBr5", "space_group": "Pbcm", "property": "orbital make-up of the electronic states", "method": {"name": "r²SCAN+rVV10, with Löwdin's projections of the states", "program": "our DFT code", "known_error": "In our tests on 61 crystals, our DFT code and VASP agreed within 0.05 eV on a centre and 1 point on a share nine times in ten, but another choice of orbitals often changes a share by 10 to 60% of itself, and typically moves a centre by 0.1 eV, or by 0.3 for an early metal's d and 0.7 for a metal's p."}, "notes": ["Our DFT code projects the states on free atoms' orbitals, made orthogonal by Löwdin's method, and our own script averages over energy, so counts and shares are approximate.", "A shell's centre is the mean energy of the middle 80% of its filled states, over all its element's atoms, and its marks are the means around their 10% and 90% points. Its count includes its share of the bonds, so a formally empty shell has one too.", "Energies are from the valence-band top, and states are counted down to −17 eV. A shell may have gaps between its marks, so its centre is a mean and needn't be a level. Weight in a distant band can pull a mark far out, and the centre too.", "The shares of the highest filled and the lowest empty state are means over any states that are degenerate with them. Those within 0.3 eV can differ, since a flatter band nearby can outweigh that state.", "The rest of the states lies in shells that aren't named, such as most elements' outer s, or in no orbital, as between the atoms.", "These states are calculated without spin–orbit coupling, which would split Br 4p.", "The remaining notes are on the crystal's structure and ground state.", "The gap of a halide in r²SCAN+rVV10 is typically 25 to 35% too narrow, by our tests."], "caution": "The crystal's structure or ground state is in some doubt; see the notes after the results.", "values": {"filled_shells": {"P 3p": {"electrons_per_atom": 2.8, "centre_eV": null, "lower_mark_eV": null, "upper_mark_eV": -3.5}, "Br 4p": {"electrons_per_atom": 5.1, "centre_eV": -2.29, "lower_mark_eV": -5.6, "upper_mark_eV": -0.3}}, "shares_within_0.3_eV_of_the_valence_band_top_percent": {"Br 4p": 94, "P 3p": 3, "the rest": 3}, "shares_within_0.3_eV_of_the_conduction_band_bottom_percent": {"Br 4p": 68, "P 3p": 1, "the rest": 31}, "shares_of_the_highest_filled_state_percent": {"Br 4p": 96, "P 3p": 2, "the rest": 2}, "shares_of_the_lowest_empty_state_percent": {"Br 4p": 68, "P 3p": 1, "the rest": 31}}, "structure": {"cell": {"a": 5.62, "b": 17.189, "c": 8.105}, "sites": [["P", "4d", 0.0319, 0.1365, 0.25], ["Br", "4d", 0.1656, 0.7464, 0.25], ["Br", "4d", 0.2152, 0.5398, 0.25], ["Br", "4d", 0.3914, 0.9076, 0.25], ["Br", "8e", 0.2595, 0.1289, 0.0324]], "relaxed_in": "r²SCAN+rVV10", "starting_structure": "a calculated one from the Open Quantum Materials Database"}, "ground_state": {"method": "r²SCAN+rVV10", "program": "our DFT code", "energy_above_hull_meV_per_atom": 0, "magnetic_order": "none"}, "notes_on_the_results": {"notes": ["Part of P 3p lies far down, among the s bands, which pull its lower mark down to −15.5 eV, and can pull its centre too, which comes out at −7.34 eV, so neither is given as a value.", "The remaining notes are on the crystal's structure and ground state.", "The crystal's relaxation moved far from the starting structure.", "Learned potentials relaxed some other structures of this formula and put them higher, and DFT didn't calculate them, so one may still be lower."]}, "run_times": {"this_property": ["Our DFT code, r²SCAN+rVV10 single point with density of states (24 atoms, 45 k-points, 280-point k-mesh for the density of states): 70 s on 16 vCPUs (Intel Xeon)."]}}